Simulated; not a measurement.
{"film": "amorphous In–Ga–Zn oxide (In:Ga:Zn = 3:1:2)", "defect": "one added H", "method": "Plane-wave PAW DFT in VASP 6.6.1, with the potentials In_d, Ga_d_GW, Zn, O and H, at 450 eV, in a periodic amorphous cell of about 72 metal atoms, made self-consistent at the one k-point (¼, ¼, ¼). Each run begins with a rough one in PBEsol, which in a charged cell gives a BRMIX warning, as it starts from neutral atoms. Every run is a single point at a structure that r²SCAN relaxed in our DFT code, in a cell that a learned potential had quenched. A defect's structure is a minimum from a search about one site. It needn't be the lowest there, nor its charge the stable one. The cell has one defect for about 100 O, and a uniform background cancels any charge. Its O are matched to the perfect film's by the least movement, which also names any vacant site, and a distance from the defect is from the nearest of that site and its H. r²SCAN and LAK are meta-GGAs, and HSE06 is a screened hybrid. A shift is a core electron's binding energy, as XPS sees it, less its element's mean in the perfect cell. An initial-state shift has no hole, and is that of the depth of r²SCAN's 1s level, for the metals too. A shift with the hole comes from the cost in total energy of taking an electron from one atom's O 1s, In 3d, Ga 2p or Zn 2p shell and out of the cell, while the valence electrons relax, without spin, and the atoms and the other core electrons are held. That cost less the 1s level's depth is set against its mean over eight O, or two atoms of that metal, drawn at random from the perfect cell, and the difference is added to the initial-state shift. A defect's cell is aligned with the perfect one on the levels of the half of the atoms that lie furthest from the defect. The atoms described are any hydroxyl's O, the nearest metal to any H on metal and, where electrons are trapped, the nearby metal or pair of metals whose spheres gain most s electrons in r²SCAN. Beside an H, those must also match the metals that hold the electrons in our DFT code. If that leaves no O or no metal, the most changed one is added, which is that within 4 Å whose 1s level the defect moves most, up or down. In, Ga and Zn count as bonded to O within 2.65, 2.35 and 2.5 Å, and to H within 2.45, 2.2 and 2.25, and H to O within 1.3.", "film's_making": "The film is modelled by 7 cubic, periodic and stoichiometric cells of 168 atoms, with no surface and no hydrogen of their own. A learned potential cooled each from a melt, at 10 K/ps from 1,900 to 700 K, at no pressure. 1 more of this film's cells was dropped for beginning to crystallise. r²SCAN relaxed the cells to zero pressure, though a cube keeps a shear stress of about 1 GPa, and aged them: it put a vacancy (neutral, and +2) or a proton at each O, or a hydride beside each metal atom, relaxed, undid that and relaxed again, and kept any form that was over 0.04 eV lower with no O–O or metal–metal bond. A wider search can still find lower ones. A sputtered or ALD film isn't made so, and its structure may differ.", "known_errors": "An initial-state shift can have the wrong sign beside a defect: in our first 450 or so defects, r²SCAN's hole added 0.4 to 1.0 eV at a hydroxyl, and took 0.3 to 1.0 eV from a metal with trapped electrons, 0.2 ± 0.1 from a hydride's metal and 0.1 ± 0.2 from an O beside a vacancy. Beside a charged defect that was alone, with no free carriers, the shifts would be roughly 0.2 eV higher for each positive charge and lower for each negative one, which can be 100% of them, and that isn't added. The few drawn atoms leave the zero of the shifts with a hole unsure by about 0.04 eV, or 8% of a shift of 0.5 eV. In five defects' cells, a cutoff of 600 eV or four k-points moved r²SCAN's shifts by at most 0.01 eV, or 2% of their mean size. Between gases, such shifts were within about 5% of those of PySCF with all electrons, though each metal had only two or three gases. No larger cell was tried, and no second code has repeated a film.", "lab_check": "Against hydroxyls' measured O 1s shifts in eight crystalline hydroxides and oxyhydroxides, r²SCAN's were 14% (0.16 eV) off on average, mostly too small, which passes our bar of 25%. LAK's and HSE06's were 12% off. In amorphous InGaZnO₄, ZnGa₂O₄ and ZnAl₂O₄, seven separations of O 1s from a metal's line, less the same in that metal's own oxide, were 92% (0.23 eV) off in r²SCAN, which misses that bar, though the sources themselves scatter by 0.1 to 0.3 eV. The shifts of metal–metal bonds in GaSe and InSe had the right sign and were 33% too small, but are too few for a test. No shift at a vacancy or a hydride was checked.", "series": "XPS shifts: added H atoms in amorphous In–Ga–Zn oxide (In:Ga:Zn = 3:1:2)", "cell": {"name": "cell 7, site 112", "atoms_with_no_defect": "In36 Ga12 Zn24 O96", "side_Å": 12.89, "film's_density_g/cm³": 6.19}, "charge": "+1", "hydrogen_is": "a hydroxyl", "atoms_within_4_Å_of_the_defect_or_described_below,_by_their_numbers_in_this_cell,_xyz_in_Å": "H 168: 0.00 0.00 0.00; O 93: 0.05 0.06 1.00; O 112: 0.21 -0.51 -1.52; O 75: -2.24 1.05 -0.25; In 11: 2.10 0.63 1.19; Ga 37: -0.07 -2.32 -0.93; O 104: 1.49 2.06 -0.41; In 1: -1.52 1.17 1.81; In 22: -1.81 -0.13 -2.04; Zn 62: 0.14 -1.75 2.15; O 146: -1.89 -2.00 -0.61; O 90: 0.81 -2.76 0.59; O 84: 2.87 -0.82 -0.37; O 92: 1.86 -0.97 2.61; In 3: 0.82 2.21 -2.45; In 19: 2.10 -1.02 -2.51; O 160: -1.64 -1.04 2.86; Zn 49: -1.83 2.86 -0.88; O 88: -1.26 1.92 -2.69; O 109: -1.24 3.24 1.14; In 7: -2.64 -2.32 1.47; Zn 61: 2.73 -2.60 0.66; O 139: 1.45 2.54 2.48; O 131: 0.83 -2.88 -2.49; In 32: 0.71 3.83 0.68", "atoms": [{"line": "O 1s of atom 93", "is": "a hydroxyl's O", "neighbours_(and_how_many_O_each_metal_has)": "In at 2.08 Å (6 O), In at 2.13 Å (6 O), Zn at 2.15 Å (5 O); H at 1.005 Å", "from_the_defect_Å": 1.01, "in_the_perfect_film": "Zn at 2.04 Å (5 O), In at 2.06 Å (6 O), In at 2.13 Å (6 O), Ga at 2.25 Å (5 O)", "moved_from_there_Å": 0.27, "initial-state_shift_in_r²SCAN_eV": 0.54, "of_which_the_change_from_the_perfect_film_eV": 0.99, "shift_with_the_hole_eV": {"r²SCAN": 1.18, "LAK": 1.28, "HSE06": 1.19}}, {"line": "Ga 2p of atom 37", "is": "the most changed metal within 4 Å", "neighbours": "O at 1.82, 1.87, 1.88, 1.93 and 2.21 Å; nearest metal Ga at 2.97 Å", "from_the_defect_Å": 2.5, "in_the_perfect_film": "O at 1.83, 1.87, 1.89, 2.02 and 2.25 Å; nearest metal In at 2.91 Å", "moved_from_there_Å": 0.64, "initial-state_shift_in_r²SCAN_eV": -0.19, "of_which_the_change_from_the_perfect_film_eV": -0.15, "shift_with_the_hole_eV": {"r²SCAN": -0.2, "LAK": -0.19, "HSE06": -0.25}}], "other_atoms_within_4_Å": {"columns": "the atom (and its neighbours), its distance from the defect in Å, its initial-state shift in r²SCAN, and the change in that from the perfect film, in eV", "rows": ["O 112 (In2Ga, was In3Ga) 1.62 -0.34 -0.07", "O 75 (In2Zn2) 2.48 -0.45 0.02", "In 11 (6 O) 2.49 0.15 0.09", "O 104 (In4) 2.58 -0.09 -0.06", "In 1 (6 O) 2.64 0.04 0.03", "In 22 (6 O) 2.73 -0.30 -0.08", "Zn 62 (5 O) 2.78 0.29 0.14", "O 146 (In2Ga2) 2.82 0.04 -0.06", "O 90 (InGaZn2) 2.94 -0.20 -0.01", "O 84 (In3Zn) 3.00 -0.06 -0.05", "O 92 (InGaZn) 3.35 -0.03 0.07", "In 3 (5 O) 3.41 0.30 -0.03", "In 19 (6 O) 3.43 0.14 0.04", "O 160 (In2GaZn) 3.45 0.54 0.17", "Zn 49 (5 O) 3.51 -0.06 0.08", "O 88 (In3Zn) 3.54 0.21 0.00", "O 109 (In3Zn) 3.66 -0.25 0.04", "In 7 (6 O) 3.81 0.26 -0.04", "Zn 61 (4 O) 3.83 -0.14 -0.01", "O 139 (In2Zn2) 3.84 -0.23 0.04", "O 131 (InGa2Zn) 3.89 0.06 0.18", "In 32 (6 O) 3.96 -0.30 0.00"]}, "initial-state_shifts_in_r²SCAN_of_the_cell's_95_O_other_than_a_hydroxyl's": {"mean_change_from_the_perfect_film_of_the_12_within_4_Å_eV": 0.02, "greatest_eV": {"here": 0.93, "at_the_same_sites_in_the_perfect_film": 0.93}, "number_over_+0.8_eV": {"here": 1, "at_the_same_sites_in_the_perfect_film": 1}}, "rough_addition_to_the_shifts_beside_the_defect_if_it_were_alone,_with_no_background_or_free_carriers,_as_a_point_charge_in_the_film's_calculated_static_permittivity_eV": 0.19, "mean_seconds_for_one_hole_on_16_vCPUs,_with_the_last_two_starting_from_r²SCAN's_orbitals": {"the start in PBEsol": 316, "r²SCAN": 584, "LAK": 722, "HSE06": 2933}, "run_times": ["r²SCAN ground state, with core levels and field gradients, in VASP, 2 runs (168 to 169 atoms): 563 to 721 s each on 16 vCPUs (AMD EPYC).", "single points with a core hole in r²SCAN, then LAK, then HSE06, in VASP, 2 runs (169 atoms): 4,231 to 4,883 s each on 16 vCPUs (AMD EPYC).", "LAK ground state, with core levels and field gradients, in VASP (169 atoms): 489 s on 16 vCPUs (AMD EPYC).", "HSE06 ground state, with core levels and field gradients, in VASP (169 atoms): 3,679 s on 16 vCPUs (AMD EPYC)."]}